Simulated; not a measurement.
{"film": "amorphous In–Ga oxide (In:Ga = 1:1)", "defect": "one added H", "method": "Plane-wave PAW DFT in VASP 6.6.1, with the potentials In_d, Ga_d_GW, Zn, O and H, at 450 eV, in a periodic amorphous cell of about 72 metal atoms, made self-consistent at the one k-point (¼, ¼, ¼). Each run begins with a rough one in PBEsol, which in a charged cell gives a BRMIX warning, as it starts from neutral atoms. Every run is a single point at a structure that r²SCAN relaxed in our DFT code, in a cell that a learned potential had quenched. A defect's structure is a minimum from a search about one site. It needn't be the lowest there, nor its charge the stable one. The cell has one defect for about 100 O, and a uniform background cancels any charge. Its O are matched to the perfect film's by the least movement, which also names any vacant site, and a distance from the defect is from the nearest of that site and its H. The O K edge is the absorption of X-rays by one O's 1s electron, in the dipole approximation, as the mean of three polarisations. The cell is made self-consistent, without spin, with a whole 1s electron or half of one taken from that O and from the cell, in the meta-GGA r²SCAN or LAK. With that density held, the empty levels are found at four special k-points. A line's energy is its level, plus the cost in total energy of the whole hole in the same functional, plus one constant for each method, which puts crystalline ZnO's highest peak at 537.6 eV, the median of seven published spectra, which span 1.1 eV. Lines are Gaussians, 1 eV wide at half height, and there are no vibrations or excitations of a second electron. Everything is for 528 to 548 eV. The edge is where the cross-section first reaches 0.25 Mb, the mean energy is weighted by it, and a peak is a maximum that stands out by 3% of the highest. An initial-state shift is the depth of r²SCAN's 1s level with no hole, less the mean in the perfect cell. For that, the levels of the half of the atoms that lie furthest from the defect are aligned with the perfect cell's. The O is the hydroxyl's, or at a vacancy the one within 4 Å whose level the vacancy changes most, up or down. It's compared with the O at the same site of the perfect film. A film's spectrum would be the mean over all its O. The initial-state shifts aren't corrected for the charged defect's periodic images or background. In, Ga and Zn count as bonded to O within 2.65, 2.35 and 2.5 Å, and to H within 2.45, 2.2 and 2.25, and H to O within 1.3.", "film's_making": "The film is modelled by 8 cubic, periodic and stoichiometric cells of 180 atoms, with no surface and no hydrogen of their own. A learned potential cooled each from a melt, at 10 K/ps from 1,900 to 700 K, at no pressure. r²SCAN relaxed the cells to zero pressure, though a cube keeps a shear stress of about 1 GPa, and aged them: it put a vacancy (neutral, and +2) or a proton at each O, or a hydride beside each metal atom, relaxed, undid that and relaxed again, and kept any form that was over 0.04 eV lower with no O–O or metal–metal bond. A wider search can still find lower ones. A sputtered or ALD film isn't made so, and its structure may differ.", "known_errors": "At three sites in r²SCAN with a whole hole, a 3×3×3 mesh in place of the four k-points changed the cross-section by 1% on average, and moved the edge and peaks by at most 0.1 eV, though a faint peak can come or go. No larger cell was tried, and no second code has repeated a spectrum.", "lab_check": "Six measured peaks of crystalline β-Ga₂O₃, In₂O₃ and Mg(OH)₂ were compared with our nearest ones. On the scale that we had fixed beforehand, from the highest peaks of ZnO and MgO, r²SCAN's with a whole hole were 1.0 eV off on average, or 30% of the peaks' spacing, which misses our bar of 15%. That matched different peaks of MgO, so after seeing the spectra we set the scale here on ZnO alone. On it the miss is 0.5 eV (15%) with a whole hole in either functional, which is no fresh test. Half a hole does as well on the oxides, but gives no separate first peak in the hydroxide. The heights weren't checked, and we found no measured spectrum of a film like these or of a defect.", "series": "O K edges: added H atoms in amorphous In–Ga oxide (In:Ga = 1:1)", "cell": {"name": "cell 7, site 133", "atoms_with_no_defect": "In36 Ga36 O108", "side_Å": 13.26, "film's_density_g/cm³": 6.02}, "charge": "+1", "hydrogen_is": "a hydroxyl", "atoms_within_4_Å_of_the_defect_or_described_below,_by_their_numbers_in_this_cell,_xyz_in_Å": "H 180: 0.00 0.00 0.00; O 178: -0.13 0.46 0.87; O 146: 0.17 -0.83 -1.42; O 133: -1.49 1.50 -1.19; In 1: 1.49 -0.15 1.93; Ga 69: -1.25 -1.90 -0.91; Ga 70: -1.37 1.98 0.67; In 28: 0.26 1.17 -2.29; O 150: 1.75 -2.07 1.19; O 157: 2.13 1.55 -1.42; O 123: -1.30 -2.80 0.66; O 102: -3.02 1.20 1.06; O 155: -3.00 -1.42 -1.21; O 141: -0.69 2.72 2.29; O 108: 1.90 3.02 0.91; In 27: 0.94 -2.14 -2.98; In 34: -3.51 0.71 -1.23; Ga 59: 3.30 0.27 -1.92; O 164: -2.14 -1.22 2.95; Ga 68: 2.90 -2.55 -0.26; O 90: 3.79 -1.01 -0.67; O 83: 0.85 -0.34 3.88; O 147: 3.39 0.46 2.05", "O": "atom 178", "is": "a hydroxyl's O", "neighbours_(and_how_many_O_each_metal_has)": "Ga at 1.98 Å (5 O), In at 2.03 Å (4 O); H at 0.990 Å", "from_the_defect_Å": 0.99, "in_the_perfect_film": "Ga at 1.94 Å (4 O), Ga at 1.97 Å (5 O), In at 2.04 Å (4 O)", "moved_from_there_Å": 0.59, "initial-state_shift_in_r²SCAN_eV": 0.98, "of_which_the_change_from_the_perfect_film_eV": 0.83, "absorption_in_the_perfect_film": {"cross-section_in_Mb_at_every_0.5_eV_from_528_eV": {"r²SCAN, whole hole": "0.00 0.00 0.00 0.00 0.02 0.13 0.34 0.41 0.39 0.41 0.46 0.58 0.74 0.92 0.88 0.67 0.58 0.58 0.60 0.61 0.60 0.58 0.59 0.61 0.63 0.71 0.83 0.79 0.66 0.57 0.53 0.52 0.51 0.45 0.36 0.32 0.31 0.30 0.28 0.29 0.32", "r²SCAN, half a hole": "0.00 0.00 0.00 0.00 0.03 0.12 0.31 0.48 0.54 0.51 0.51 0.52 0.63 0.90 0.97 0.77 0.66 0.67 0.69 0.69 0.67 0.68 0.68 0.67 0.69 0.84 0.98 0.96 0.84 0.74 0.72 0.69 0.62 0.52 0.45 0.41 0.38 0.35 0.33 0.36 0.39", "LAK, whole hole": "0.00 0.00 0.00 0.00 0.04 0.20 0.39 0.37 0.34 0.38 0.45 0.58 0.73 0.89 0.82 0.65 0.57 0.57 0.58 0.58 0.57 0.55 0.56 0.59 0.62 0.70 0.80 0.75 0.64 0.56 0.53 0.53 0.51 0.43 0.35 0.32 0.31 0.29 0.28 0.29 0.32"}, "peaks_in_eV_(and_Mb)": {"r²SCAN, whole hole": "534.7 (0.94), 537.6 (0.61), 541.1 (0.84)", "r²SCAN, half a hole": "532.0 (0.54), 534.8 (0.99), 541.2 (0.99)", "LAK, whole hole": "531.1 (0.40), 534.6 (0.90), 541.1 (0.80)"}, "edge_eV": {"r²SCAN, whole hole": 530.77, "r²SCAN, half a hole": 530.86, "LAK, whole hole": 530.6}, "mean_energy_eV": {"r²SCAN, whole hole": 538.77, "r²SCAN, half a hole": 539.04, "LAK, whole hole": 538.77}}, "absorption_with_the_defect": {"cross-section_in_Mb_at_every_0.5_eV_from_528_eV": {"r²SCAN, whole hole": "0.00 0.00 0.00 0.00 0.00 0.00 0.00 0.01 0.10 0.28 0.36 0.37 0.40 0.44 0.49 0.55 0.67 0.78 0.89 1.01 1.06 1.12 1.05 0.98 0.92 0.78 0.62 0.58 0.63 0.61 0.52 0.53 0.64 0.73 0.68 0.49 0.36 0.29 0.27 0.27 0.29", "r²SCAN, half a hole": "0.00 0.00 0.00 0.00 0.00 0.00 0.00 0.02 0.08 0.22 0.38 0.46 0.45 0.43 0.40 0.45 0.60 0.72 0.79 0.77 0.78 0.81 0.78 0.81 1.02 1.11 1.02 0.97 0.95 0.82 0.69 0.72 0.89 1.05 0.90 0.66 0.49 0.39 0.35 0.36 0.36", "LAK, whole hole": "0.00 0.00 0.00 0.00 0.00 0.00 0.00 0.02 0.11 0.28 0.33 0.34 0.38 0.43 0.50 0.56 0.66 0.78 0.89 1.00 1.05 1.11 1.06 0.97 0.88 0.76 0.61 0.55 0.58 0.59 0.52 0.51 0.60 0.71 0.70 0.52 0.37 0.29 0.26 0.26 0.28"}, "peaks_in_eV_(and_Mb)": {"r²SCAN, whole hole": "538.5 (1.12), 542.1 (0.64), 544.6 (0.74)", "r²SCAN, half a hole": "533.6 (0.46), 538.4 (0.81), 540.4 (1.12), 544.5 (1.05)", "LAK, whole hole": "538.6 (1.12), 542.3 (0.59), 544.7 (0.73)"}, "edge_eV": {"r²SCAN, whole hole": 532.42, "r²SCAN, half a hole": 532.59, "LAK, whole hole": 532.39}, "mean_energy_eV": {"r²SCAN, whole hole": 539.77, "r²SCAN, half a hole": 540.45, "LAK, whole hole": 539.78}}, "change_from_the_perfect_film_eV": {"edge": {"r²SCAN, whole hole": 1.64, "r²SCAN, half a hole": 1.73, "LAK, whole hole": 1.79}, "mean energy": {"r²SCAN, whole hole": 1.0, "r²SCAN, half a hole": 1.42, "LAK, whole hole": 1.01}}, "run_times": ["r²SCAN ground state, with core levels and field gradients, in VASP, 2 runs (180 to 181 atoms): 663 to 961 s each on 16 vCPUs (AMD EPYC).", "r²SCAN single point with a core hole, and its absorption at that density, in VASP, 2 runs (180 to 181 atoms): 1,597 to 3,245 s each on 16 vCPUs (AMD EPYC).", "r²SCAN single point with half a core hole, and its absorption at that density, in VASP, 2 runs (180 to 181 atoms): 2,436 to 2,583 s each on 16 vCPUs (Intel Xeon).", "LAK single point with a core hole, and its absorption at that density, in VASP, 2 runs (180 to 181 atoms): 2,516 to 3,583 s each on 16 vCPUs (AMD EPYC, Intel Xeon).", "LAK ground state, with core levels and field gradients, in VASP, 2 runs (180 to 181 atoms): 903 to 949 s each on 16 vCPUs (AMD EPYC)."]}